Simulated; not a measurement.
{"formula": "SrZnO2", "space_group": "Pnma", "property": "core-level shift in X-ray photoemission", "of": {"line": "Zn 2p", "reference": "zinc, in space group 194"}, "method": {"name": "r²SCAN without spin–orbit coupling, with a core electron taken out of one atom in a supercell of 64 atoms, and the valence electrons relaxed (ΔSCF). Our own script subtracts the reference crystal's result", "program": "VASP 6.6.1, with our DFT code and pydefect 0.10.1 for a charged supercell's images", "known_error": "In our tests on 16 lines of oxides with a gap, 11 shifts were 0.4 to 1.5 eV above the measured ones, by 1.1 on average, and the others, which were Ti's and those of the narrow-gap Bi₂O₂Se, were up to 0.8 below them."}, "notes": ["The hole leaves the supercell charged. The screening part includes a correction of +0.54 eV for its periodic images, with the electrons' permittivity of 3.8 to 4.0 that our DFT code gives in r²SCAN.", "Counted from the valence band's top, as the known error's measurements of such crystals are too, a shift tells as much of that top as of the atom's charge. Counted from the Fermi level, as most spectra are, the line would lie higher by up to that top's real distance from the conduction band. The top is r²SCAN's, whose error differs between kinds of state, so a small shift between two crystals with unlike tops may be the functional's.", "A positive shift is a higher binding energy than the reference's. The initial-state part is from the level's depth in the ground state, and the screening part is positive where the hole is screened less well than in the reference. Satellites, vibrations and surfaces are left out.", "The level's depth is from the crystal's own cell, and the screening part from two runs of the supercell with the same settings, with the hole and without. There the hole's atom is a species of its own, and the others may have softer PAW files.", "The reference was calculated at its measured structure.", "The remaining notes are on the crystal's structure and ground state.", "The gap in r²SCAN is typically 20 to 30% too narrow, by our tests."], "caution": "The crystal's structure or ground state is in some doubt; see the notes after the results.", "values": {"binding_energy_from_the_valence_band_top_eV": 1020.0, "binding_energy_shift_eV": -1.8, "initial_state_part_eV": -3.68, "screening_part_eV": 1.88, "counted_from": "the valence band's top", "reference_counted_from": "the Fermi level"}, "structure": {"cell": {"a": 5.818, "b": 3.337, "c": 11.331}, "sites": [["Sr", "4c", 0.1924, 0.25, 0.131], ["Zn", "4c", 0.2934, 0.25, 0.8688], ["O", "4c", 0.0489, 0.25, 0.7418], ["O", "4c", 0.2619, 0.25, 0.4585]], "relaxed_in": "r²SCAN", "starting_structure": "a measured one from the Crystallography Open Database"}, "ground_state": {"method": "r²SCAN", "program": "our DFT code", "energy_above_hull_meV_per_atom": 0, "magnetic_order": "none"}, "notes_on_the_results": {"notes": ["The remaining notes are on the crystal's structure and ground state.", "Learned potentials relaxed some other structures of this formula and put them higher, and DFT didn't calculate them, so one may still be lower."]}, "run_times": {"this_property": ["Our DFT code, r²SCAN DFPT permittivity and Born charges with their ground state (16 atoms, 80 k-points, further k-points of its own for the field's response): 21 s on 16 vCPUs (Intel Xeon).", "pydefect, image-charge correction: 3 s on 4 vCPUs (AMD EPYC).", "Its runs, timed or not, include those on its reference."]}}